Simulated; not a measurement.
{"formula": "SrLaSbTe", "space_group": "R3m", "property": "point defect", "of": {"defect": "Sb vacancy"}, "method": {"name": "r²SCAN+rVV10 supercell at one k-point, searched from several starting structures in PBEsol, corrected for its size, and set against HSE06's band edges", "program": "VASP 6.6.1, with our DFT code for the band edges and the permittivity, and pydefect 0.10.1 for the correction", "known_error": "Seven anion vacancies' levels were 0.6 eV from measured ones on average; formation energies were 0.5 eV off for Schottky and Frenkel pairs, nearly all in halides, and a like calculation of neutral oxygen vacancies was 0.8 eV off."}, "notes": ["Charges from +3 to +1 were calculated, in a supercell of 48 atoms whose images lie 12.4 Å apart. There, at one mean-value k-point, away from Γ, VASP relaxed seven defect structures with PBEsol, and then, with r²SCAN+rVV10, the best at each charge that the defect held. A relaxation stops, often at its first step in the second functional, once it is predicted to gain under 4 meV more in the first or 8 meV in the second, and that gain is counted. One that runs out of steps may have up to 50 meV left. The size correction (after Kumagai and Oba) uses a static permittivity of 14.7 to 19.0 by axis.", "The remaining notes are on the crystal's structure and ground state.", "Without spin–orbit coupling, a narrow gap in r²SCAN+rVV10 of a compound of Sb, Te, Hg or Tl can be too wide as well as too narrow.", "With spin–orbit coupling a gap in r²SCAN+rVV10 is usually too narrow, so it needn't be nearer the real one than the gap without."], "caution": "Some of these results are doubtful; see the notes after them.", "values": {"host_band_gap_eV": 0.91, "stable_charges": [3, 2, 1, 0], "further_charges_may_be_stable": true, "transition_levels": [{"charges": "+3/+2", "above_valence_band_eV": 0.07, "below_conduction_band_eV": 0.84}, {"charges": "+2/+1", "above_valence_band_eV": 0.85, "below_conduction_band_eV": 0.07}, {"charges": "+1/0", "above_valence_band_eV": 0.9, "below_conduction_band_eV": 0.01, "kind": "shallow donor"}], "formation_energy_with_fermi_level_at_valence_band_top_eV": {"+3": -0.65, "+2": -0.58, "+1": 0.27, "0": 1.16}, "formation_energy_with_fermi_level_in_mid_gap_eV": 0.33, "growth_for_these_energies": {"favours_the_defect": "most", "chemical_potentials_from_elements_at_0_K_eV": {"Sb": -2.53}, "in_equilibrium_with": ["the phases into which the crystal would decompose, in its place", "solid LaSb from the Materials Project", "solid SrTe from the Materials Project", "solid Sr₃LaSb₃ (structure by analogy)", "solid La₆Sb₅Te from Alexandria"]}, "opposite_growth": {"chemical_potentials_from_elements_at_0_K_eV": {"Sb": -0.09}, "in_equilibrium_with": ["the phases into which the crystal would decompose, in its place", "solid LaSb from the Materials Project", "solid LaSb₂ from the Materials Project"], "adds_to_formation_energy_eV": 2.44}, "unpaired_electrons": {"+3": 0, "+2": 1, "+1": 0}}, "structure": {"cell": {"a": 4.674, "c": 22.954}, "sites": [["Sr", "3a", 0, 0, 0], ["La", "3a", 0, 0, 0.4928], ["Sb", "3a", 0, 0, 0.7514], ["Te", "3a", 0, 0, 0.2448]], "relaxed_in": "r²SCAN+rVV10", "starting_structure": "a calculated one from the Alexandria database"}, "ground_state": {"method": "r²SCAN+rVV10", "program": "our DFT code", "energy_above_hull_meV_per_atom": 66, "magnetic_order": "none"}, "notes_on_the_results": {"notes": ["Aligned by the mean electrostatic potential, HSE06's valence-band top lies 0.13 eV below r²SCAN+rVV10's, and its conduction-band bottom 0.06 eV above r²SCAN+rVV10's, whose gap is 0.73 eV with the supercell's settings. These values leave out spin–orbit coupling, which narrows the ground state's gap by 0.20 eV. Unless it is said below, a deep level stays put while those edges move, so its depth changes by that edge's shift.", "The level (+1/0) is shallow: no supercell had that charge, and a hydrogen-like model with a calculated band mass of 0.32 free-electron masses binds it by roughly 0.014 eV.", "At a charge of +3, its 3 nearest La (at first 3.20 Å away) move about 0.3 Å outwards, and its 3 nearest Sr (at first 3.33 Å away) move about 0.2 Å outwards. At a charge of +2, with one unpaired electron and 57% of the atoms' spin on three La, its 3 nearest La (at first 3.20 Å away) move about 0.15 Å outwards, and its 3 nearest Sr (at first 3.33 Å away) move about 0.1 Å outwards. At a charge of +1, its 3 nearest La (at first 3.20 Å away) move by under 0.05 Å on average, and its 3 nearest Sr (at first 3.33 Å away) move about 0.05 Å inwards.", "These energies put the crystal 66 meV per atom above its competing phases of other formulas, so it is taken as level with them, which narrows the chemical potentials' range or fixes them.", "Much of the conduction-band bottom lies on La, whose 4f levels r²SCAN+rVV10 misplaces, so the defect's levels are less sure than usual. No run was made at a charge of 0, so a deeper state there isn't ruled out. No run was made at a negative charge, since the search stops where PBEsol shows no level of the defect's own for more electrons, so such a state isn't ruled out. That near the valence-band top, and at so high a charge, (+3/+2) may not lie in the gap at all, given the error of the correction for the cell's size. No search was made for a distortion that traps its electron on the host's atoms, and one so light is taken to stay free.", "With the Fermi level at the valence-band top, Te on Sb's site and a distant vacancy of Te together cost 0.7 eV less, so there this vacancy may turn into such a pair.", "With the Fermi level less than 0.29 eV above the valence-band top its energy is below zero, so it would form until it had pushed the Fermi level back. No growth is in equilibrium with so unstable a crystal. Its own atoms' chemical potentials are on average 0.07 eV higher than those that are used, and one element's may be many times that, which would shift the formation energies, but not the levels.", "The level (+3/+2) lies inside r²SCAN's own valence band, and would leave the gap if it moved with that edge to HSE06's."]}, "run_times": {"this_property": ["Our DFT code, r²SCAN single point, 2 runs (4 atoms): 5 s (64 k-points) and 9 s (256 k-points) on 4 vCPUs (AMD EPYC).", "Our DFT code, r²SCAN single point with band energies, 3 runs (4 atoms): from 6 s (108 k-points, bands at 4 k-points) to 13 s (196 k-points, bands at 98 k-points) on 4 vCPUs (AMD EPYC), summing to 27 s.", "Our DFT code, HSE06 single point (4 atoms, 108 k-points): 15 s on 16 vCPUs (AMD EPYC).", "Our DFT code, r²SCAN DFPT Γ-point phonons, permittivity and Born charges with their ground state (4 atoms, 196 k-points, further k-points of its own for the field's response): 38 s on 16 vCPUs (AMD EPYC).", "pydefect, finite-size charge corrections, 10 runs: 2 to 3 s each on 4 vCPUs, summing to 24 s.", "Its runs, timed or not, include those on the perfect crystal, and any on an element, but not those behind its hull of competing phases."]}}